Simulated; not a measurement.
{"formula": "La2NiRh3Ga4", "space_group": "P-4m2", "property": "electric field gradients and quadrupole couplings", "method": {"name": "r²SCAN", "program": "our DFT code", "known_error": "In our tests on 74 crystals, none a known magnet or with a U, 83 quadrupole couplings lay typically 10% from the measured ones, but small ones can be far off, and in four salts with nearly degenerate d orbitals Fe's Mössbauer splittings were mostly 1.6 to 3 times too large."}, "notes": ["The gradients are for atoms at rest. Vzz is the tensor's principal value of largest size. A coupling is the size of eQVzz/h, for the isotope's tabulated quadrupole moment Q (Stone, IAEA, INDC(NDS)-0833, 2021). A site's number counts its element's sites in the structure's order.", "The gradient at Ni is less sure than the known error says. In our repeats of gradients over 0.3 × 10²¹ V/m² that passed our other checks, our DFT code's and VASP's sizes differed by over a quarter at 17 of 48 sites of Ni and 12 of 44 of Ir, against 4% of all others.", "The gradients are those of the magnetic state, whose order, uneven filling of the orbitals or slight distortion can give a site a gradient or an asymmetry that the structure's symmetry forbids. Where it makes a site's atoms differ, the largest is given. An NQR line leaves out the hyperfine field of that order, which would split it."], "caution": "Some of these results are doubtful; see the notes after them.", "values": {"sites": {"La": {"Vzz_1e21_V_per_m2": 2.25, "asymmetry": 0.02, "isotope": "139La", "quadrupole_coupling_size_MHz": 11.2, "highest_NQR_line_MHz": 2.4}, "Ni": {"Vzz_1e21_V_per_m2": 0.39, "asymmetry": 0.0, "isotope": "61Ni", "quadrupole_coupling_size_MHz": 1.51, "highest_NQR_line_MHz": 0.755}, "Rh1": {"Vzz_1e21_V_per_m2": 4.78, "asymmetry": 0.0}, "Rh2": {"Vzz_1e21_V_per_m2": -5.23, "asymmetry": 0.03}, "Ga1": {"Vzz_1e21_V_per_m2": -2.04, "asymmetry": 0.0, "Vzz_axis": "along c", "isotope": "69Ga", "quadrupole_coupling_size_MHz": 8.43, "highest_NQR_line_MHz": 4.21}, "Ga2": {"Vzz_1e21_V_per_m2": -1.65, "asymmetry": 0.0, "Vzz_axis": "along c", "isotope": "69Ga", "quadrupole_coupling_size_MHz": 6.83, "highest_NQR_line_MHz": 3.42}, "Ga3": {"Vzz_1e21_V_per_m2": -3.22, "asymmetry": 0.71, "Vzz_axis": "along c (towards a neighbouring Rh)", "isotope": "69Ga", "quadrupole_coupling_size_MHz": 13.3, "highest_NQR_line_MHz": 7.19}}}, "structure": {"cell": {"a": 4.262, "c": 10.191}, "sites": [["La", "2g", 0, 0.5, 0.2432], ["Ni", "1a", 0, 0, 0], ["Rh", "1b", 0.5, 0.5, 0], ["Rh", "2g", 0, 0.5, 0.6316], ["Ga", "1c", 0.5, 0.5, 0.5], ["Ga", "1d", 0, 0, 0.5], ["Ga", "2g", 0, 0.5, 0.8804]], "relaxed_in": "r²SCAN", "starting_structure": "a calculated one from the Alexandria database"}, "ground_state": {"method": "r²SCAN", "program": "our DFT code", "energy_above_hull_meV_per_atom": 40, "magnetic_order": "ferromagnetic", "kind_of_order_is_decided_in_this_method": false}, "notes_on_the_results": {"notes": ["By Löwdin's projections, Ga1's p orbital along the axis of Vzz holds 0.73 electrons, and the two across it 0.67 each on average; Ga2's p orbital along the axis of Vzz holds 0.73 electrons, and the two across it 0.67 each on average; Ga3's p orbital along the axis of Vzz holds 0.83 electrons, and the two across it 0.77 each on average. These counts move charge from anions to cations, so they compare only between sites with like neighbours, and to about 0.03 electron. In our tests an imbalance of under 0.2 electron followed the gradient poorly.", "At La, Ni, Rh1 and Rh2, a coarser mesh of k-points may change the gradient by up to a quarter, or by 0.04 × 10²¹ V/m² where it is small.", "The remaining notes are on the crystal's structure and ground state.", "The magnetic order is undecided, since the lowest states are too close to rank with confidence. DFT often gives a metal weak moments that the real one lacks, so this one's may not be real."]}, "run_times": {"this_property": ["Our DFT code, r²SCAN single point with electric field gradients, 2 runs (10 atoms, spin-polarised): 75 s (968 k-points) and 2.7 min (2,250 k-points) on 16 vCPUs (AMD EPYC).", "Our DFT code, r²SCAN single point (10 atoms, 486 k-points, spin-polarised): 60 s on 16 vCPUs (AMD EPYC).", "Together these used 80 vCPU-minutes."]}}